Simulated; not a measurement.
{"formula": "NaLuS2", "space_group": "R-3m", "property": "relaxed structure and ground state", "method": {"name": "r²SCAN+D4", "program": "dft", "in_general": "The crystal is relaxed with density functional theory in a plane-wave PAW code, using r²SCAN+D4, with spin. That is r²SCAN, a meta-GGA functional, with the D4 correction for dispersion forces. DFT starts from a learned potential's guess (PET-MAD or PET-OMat) where that lies near the starting structure, and from the starting structure too where the guess goes far. A few collinear magnetic orders are tried wherever a moment survives, and the relaxation keeps the starting symmetry unless such an order lowers it. All this is at 0 K, for perfectly ordered crystals, without zero-point energy, spin–orbit coupling or a Hubbard U. D4 adds an attraction between pairs of atoms, whose strength goes by their elements, their numbers of neighbours and their estimated charges, and a term for triples. For many elements the pairs' strength can change abruptly with the number of neighbours, which put steps of up to 40 meV per atom in the energies of their measured crystals as we scaled the cells. Such steps turned up with Be, Na, Mg, K, Ca, Cr, Mn, Fe, Co, Ni, Rb, Sr, Tc, Ru, Pd, In, Sn, Cs, Ba, Eu, Re, Os, Tl and Pb, though seldom with some of them. Smaller ones, of up to about 7 meV per atom, also turned up with some of the other elements, most often Mo and W."}, "notes": ["The dispersion term of r²SCAN+D4 can change abruptly with an atom's number of neighbours. As we scaled measured crystals' cells, this put steps of up to 18 meV per atom in the energies of some with Na. We didn't check this crystal or its elements' references for such a step. One could make its cell and energy wrong."], "values": {"volume_Å3_per_atom": 21.37, "density_g_per_cm3": 5.09, "formation_energy_eV_per_atom": -2.12, "band_gap_eV": 2.65, "least_direct_gap_eV": 3.65, "magnetic_order": "none"}, "structure": {"cell": {"a": 3.875, "c": 19.715}, "sites": [["Na", "3a", 0, 0, 0], ["Lu", "3b", 0, 0, 0.5], ["S", "6c", 0, 0, 0.2418]], "relaxed_in": "r²SCAN+D4", "starting_structure": "a measured one from the Crystallography Open Database", "before_relaxation": {"space_group": "R-3m", "cell": {"a": 3.891, "c": 19.85}, "sites": [["Na", "3a", 0, 0, 0], ["Lu", "3b", 0, 0, 0.5], ["S", "6c", 0, 0, 0.2415]]}}, "measured": ["Measured at 300 K: a = 3.891 Å and c = 19.850 Å (Fábry et al., Acta Crystallographica C, 2014; COD 2019541). The relaxed volume is 1.5% smaller. In the measured cell, the relaxed fractional coordinates put every atom within 0.01 Å of its measured place."], "notes_on_the_results": {"notes": ["Relaxed NaLuS₂: space group R-3m, 4 atoms in the primitive cell, 21.37 Å³ per atom, 5.09 g/cm³", "Neighbours: Na has 6 S at 2.87 Å [NaS₆ octahedron, angles 85 to 95°]. Lu has 6 S at 2.68 Å [LuS₆ octahedron]. S has 3 Lu at 2.68 Å and 3 Na at 2.87 Å. The shortest Na–Na distance is 3.88 Å, Lu–Lu 3.88 Å and Na–Lu 3.98 Å.", "Formation energy: −2.120 eV per atom, from bcc Na (space group Im-3m), hcp Lu (space group P6_3/mmc, ferromagnetic in r²SCAN+D4, unlike the real metal; the moments lower it by about 25 meV per atom) and orthorhombic S₈ (space group Fddd).", "Magnetism: no moments survive from a start with parallel spins.", "Band gap (r²SCAN+D4): 2.65 eV, indirect, from Γ to the zone-boundary point k = (0, 0.5, 1). The least direct gap is 3.65 eV, at the zone-boundary point k = (0, 0.5, 1). Here k is in the reciprocal axes of the conventional cell."]}, "run_times": {"this_calculation": ["r²SCAN+D4 single point, 2 runs (4 atoms): 3 s (108 k-points, spin-polarised) and 3 s (500 k-points) on 4 vCPUs (AMD EPYC).", "r²SCAN+D4 relaxation (4 atoms, 108 k-points, 5 steps): 4 s on 4 vCPUs (AMD EPYC).", "r²SCAN+D4 single point with band energies, 2 runs (4 atoms, 108 k-points): 2 s (bands at 8 k-points) and 4 s (bands at 88 k-points) on 4 vCPUs (AMD EPYC).", "Together these used 64 vCPU-seconds."]}}